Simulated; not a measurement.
{"formula": "Ru5IrGa6", "space_group": "Immm", "property": "relaxed structure and formation energy", "method": {"name": "r²SCAN", "program": "dft", "known_error": "On alloys and other crystals with few anions or none in our tests, it missed measured formation enthalpies by 0.05 eV per atom and volumes by 1.5% on average. Its competing phases and elements may have used any of our builds. Put on one zero, their energies agreed within 0.13 meV per atom in nine of ten, but about one magnetic run in fifty ended in another state."}, "notes": ["A learned potential took the relaxation's first steps, and DFT finished it. No distortion of lower symmetry was looked for, except any that an order of spins or orbitals brings, so the crystal may be unstable against one.", "The values with spin–orbit coupling rest on a further run, with no atom moved. All the others leave it out.", "The hull is built from a list of measured and predicted phases of these elements, in the same method. Most of those were relaxed by a learned potential and then loosely by DFT, which in a few left the potential's cell as it was.", "In our tests the cohesive energies of 22 transition metals missed by 0.4 eV per atom on average, and a compound carries its elements' errors in proportion.", "The states at the Fermi level are averaged over about 0.1 eV.", "A label such as Ru1 counts that element's sites, in the structure's order.", "The formation energy is relative to hcp Ru, fcc Ir and α-Ga.", "Our list of phases has no other structure of this formula, so none was compared."], "values": {"formation_energy_eV_per_atom": -0.368, "energy_above_hull_meV_per_atom": 5, "cohesive_energy_eV_per_atom": 5.0, "band_gap_eV": 0.0, "states_at_fermi_level_per_eV_per_atom": 0.8, "unenhanced_sommerfeld_coefficient_mJ_per_K2_per_mol_of_atoms": 1.87, "density_g_per_cm3": 11.43, "volume_Å3_per_atom": 13.52, "magnetic_order": "none", "formation_energy_with_spin_orbit_eV_per_atom": -0.363, "band_gap_with_spin_orbit_eV": 0.0, "states_at_fermi_level_with_spin_orbit_per_eV_per_atom": 0.77, "dimensions_of_bonding": 3, "is_polar": false, "nearest_neighbours_Å": {"Ru–Ga": 2.59, "Ir–Ga": 2.61}, "neighbours": {"Ru1": "8 Ga (4 at 2.59 and 4 at 2.60 Å), 2 Ir at 3.00 Å and 4 Ru at 3.01 Å", "Ru2": "8 Ga (2 at 2.59, 2 at 2.60 and 4 at 2.61 Å), 2 Ir at 2.98 Å and 4 Ru (2 at 3.00 and 2 at 3.01 Å)", "Ru3": "8 Ga at 2.59 Å and 6 Ru (2 at 3.00 and 4 at 3.01 Å)", "Ir": "8 Ga (4 at 2.61 and 4 at 2.62 Å) and 6 Ru (4 at 2.98 and 2 at 3.00 Å)", "Ga1": "6 Ru at 2.59 Å, 2 Ir at 2.61 Å and 6 Ga (1 at 2.95, 4 at 3.01 and 1 at 3.05 Å)", "Ga2": "7 Ru (3 at 2.59, 2 at 2.60 and 2 at 2.61 Å), 1 Ir at 2.62 Å and 6 Ga (3 at 2.98, 2 at 3.01 and 1 at 3.02 Å)"}, "lowest_mixture_of_other_formulas": [{"formula": "RuGa2", "space_group": "Fddd", "share_of_atoms": 0.5, "formation_energy_eV_per_atom": -0.439, "structure_is_from": "the Materials Project"}, {"formula": "RuIrGa2", "space_group": "Fm-3m", "share_of_atoms": 0.333, "formation_energy_eV_per_atom": -0.46, "structure_is_from": "the Materials Project"}, {"formula": "Ru", "share_of_atoms": 0.167}], "energy_above_that_mixture_meV_per_atom": 5}, "structure": {"cell": {"a": 4.245, "b": 6, "c": 12.735}, "sites": [["Ru", "2a", 0, 0, 0], ["Ru", "4i", 0, 0, 0.3353], ["Ru", "4j", 0.5, 0, 0.1674], ["Ir", "2d", 0.5, 0, 0.5], ["Ga", "4h", 0, 0.2539, 0.5], ["Ga", "8l", 0, 0.248, 0.1678]], "relaxed_in": "r²SCAN", "before_relaxation": {"source": "a calculated one from the Alexandria database", "space_group": "Immm", "cell": {"a": 4.293, "b": 6.062, "c": 12.867}, "sites": [["Ru", "2a", 0, 0, 0], ["Ru", "4i", 0, 0, 0.3355], ["Ru", "4j", 0.5, 0, 0.1679], ["Ir", "2d", 0.5, 0, 0.5], ["Ga", "4h", 0, 0.254, 0.5], ["Ga", "8l", 0, 0.2479, 0.1676]]}}, "notes_on_the_results": {"notes": ["No lower state came from starting with parallel or opposed spins."]}, "run_times": {"relaxation_and_ground_state": ["The learned potential PET-MAD, first guess at the structure, which DFT may not use (12 atoms): 13 s on 4 vCPUs (AMD EPYC).", "r²SCAN single point, 11 runs (12 atoms): from 11 s (192 k-points, light settings) to 33 s (192 k-points, spin-polarised, light settings) on 4 vCPUs (AMD EPYC), summing to 4.2 min.", "r²SCAN relaxation (12 atoms, 240 k-points, 6 steps): 12 s on 16 vCPUs (AMD EPYC).", "r²SCAN single point with band energies (12 atoms, 243 k-points, bands at 210 k-points): 14 s on 16 vCPUs (AMD EPYC).", "r²SCAN single point with density of states (12 atoms, 135 k-points, 1,080-point k-mesh for the density of states): 11 s on 16 vCPUs (AMD EPYC).", "r²SCAN+SOC single point with density of states (12 atoms, 135 k-points, 1,080-point k-mesh for the density of states): 33 s on 16 vCPUs (AMD EPYC).", "Together these used 36 vCPU-minutes."]}}